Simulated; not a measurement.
{"subject": "A step of wet etching: the Si–O bond of Si(OSiH₃)F₂–OSiH₃, attacked in water by water, with 6 further water molecules", "context": "The cluster is a free molecule that stands for one site of SiO₂, with no lattice to hold it. The etchant is met in rinses and every aqueous bath. Clusters and etchants are crossed systematically, so this needn't be a workable etch, and one step's rate isn't a film's etch rate.", "cluster_smiles": "F[Si:1](F)(O[SiH3])[O:2][SiH3]", "etchant_smiles": "[OH2:3]", "numbered_atoms": "1 is the centre, 2 leaves it, and 3 or an atom like it attacks. Protons on N, O, S and halogens are free to move, so the names are of the starting forms.", "total_charge": 0, "method": {"search": "A learned potential (OrbMol-v2), with a correction for the solvent that we fitted to DFT, searched at random for the complexes, intermediates and saddles, with protons passing directly or by way of the other molecules. It kept only paths on which the named etchant breaks the named bond, though a water may bind the centre too, and which leave the cluster's other bonds whole. So an attack by another of the molecules, on another bond or on a capping group may be faster. Most of that search ran on a quicker network that we taught to copy the potential, which then refined the lowest. All structures are closed shells, so no path by way of radicals, or of the solid's own electrons and holes, was searched.", "structures_and_vibrations": "B3LYP-D4 in PySCF, in a C-PCM continuum of water with SMD's radii (but at least 2 Å for metals), then converged the lowest candidates, followed each saddle downhill to both its ends by relaxations in short steps, and gave the vibrations, by differences of its forces. Its basis is def2-SVP on H to F, and def2-TZVP on heavier atoms without the main groups' f functions, with diffuse functions on N, chalcogens and halogens. Every structure, vibration and energy here is from DFT or beyond. ", "energies": "Final energies are single points by PySCF, in the def2-TZVPD basis with density fitting, in SMD's continuum of water at 25 °C, with SMD18's radii for Br and I and at least 2 Å for each metal. Elements past Kr have def2's scalar-relativistic core potentials, and there is no other relativity, no spin–orbit coupling and no counterpoise correction. The second continuum is C-PCM, with 1.2 times the van der Waals radii (1.32 Å for H, and at least 2.4 Å for metals) and no surface tensions. The values in a vacuum are on the same structures. There most ions with two or more negative charges don't bind their last electrons, which only the basis holds in. CCSD(T) is a composite estimate of its basis limit in a vacuum, with ωB97M-V's solvation energy added: Hartree–Fock in quadruple zeta, MP2's correlation extrapolated from triple and quadruple zeta (both by PySCF), and Psi4's DLPNO-CCSD(T) less its local MP2 in triple zeta, with its normal cut-offs, but for a tight one on pairs and looser ones on triples. The bases are jun-cc-pV(n+d)Z for H, B to F and Al to Cl, cc-pwCVnZ for the d block, and aug-cc-pwCVnZ less its highest diffuse shell for the heavier p block, with core potentials from Cu on. The d block's outer cores and the heavier p block's d shells are correlated, and other cores are frozen. On 14 small reactions of ours, the local approximation was 0.014 eV (0.6% of their mean size) from canonical CCSD(T) on average, and at most 0.04 eV (3%), and bound every complex a little too weakly.", "charges_and_bond_orders": "Charges, Wiberg's bond orders (both in intrinsic atomic orbitals) and frontier levels are ωB97M-V's in SMD. Atoms are numbered by their lines in that point's own structure, and angles are in degrees.", "free_energies": "A free energy adds to each method's energy the zero-point and thermal terms of a rigid rotor and harmonic oscillator, with Grimme's free-rotor entropy for soft modes, at 1 mol/L. Each state is the lowest arrangement that was found for it, with no symmetry number or entropy of conformers, so values are for one bond. Changes of conformer and of hydrogen bonds, the moves of protons away from an intermediate's centre or within the reactants' and products' complexes, and a metal's uptake of water are all taken to be fast.", "barriers_and_rates": "The barrier is the largest rise in free energy along the path, from the separate reactants, their complex, or any intermediate that is reached before that rise's top. B3LYP-D4, with estimated thermal terms, judges which minima off the path are so reached. But where such a minimum seemed deep enough to raise the barrier, and its way in lay within about 30 kJ/mol of that top, ωB97M-V at 25 °C settles it for all methods. Every method's barrier is along the path that is lowest by ωB97M-V, which needn't be its own lowest. Rates are Eyring's, with no tunnelling or recrossing. The continuum is that of pure water at 25 °C at every temperature, which is a rough stand-in for a hot or concentrated bath, and its own entropy is counted in the energy. Bringing molecules together costs a gas's entropy here, so a barrier from the separate reactants probably grows too fast with temperature, by roughly 15 kJ/mol in 100 K, and these rates give no reliable activation energy."}, "known_errors": "These calculations missed their check against measurements, in every method. On 31 measured rates of molecules in water, ωB97M-V's barriers are 13 kJ/mol (17%) off on average, which is over a hundredfold in rate. It orders 49 of 53 clearly different pairs of molecules' rates rightly, but its differences are about as far off as the measured ones are large. Against 19 etch rates of Si, Ge and their compounds, each taken as one site's barrier, it's 27 kJ/mol (30%) off, and orders only 16 of 21 clear pairs rightly, so it doesn't predict selectivities. Its 22 activation energies are 30 kJ/mol (51%) too low on average. No molecule tested an oxidation, fluoride's attack on Si, or any bond of Si or Ge but Si–O, and nothing tested HfO₂, ZrO₂, a low-k film or any III–V compound but AlN. For Si–O bonds, ωB97M-V's barriers are 13 kJ/mol (19%) too high on average for four methylsiloxanes with H₃O⁺ and OH⁻, but 30 (30%) too low against six etch rates of silica. In our own tests, three new searches in place of the one, with an earlier and less thorough way of following them up, moved 102 barriers by 4 kJ/mol (6%) on average, 13 of them by over 10, and by at most 26. Converging and vibrating the structures again in a triple-zeta basis on every atom moved 21 smaller cases' barriers by 1.2 kJ/mol (1.4%) on average, and by at most 4. The forces leave out the grid's response. Adding it, on a finer grid, moved 34 structures' free energies by 0.3 kJ/mol on average (0.4% of a typical barrier), and by at most 3.", "separate_reactants": {"about": "The zero of every level is the cluster alone at 1 mol/L, and the etchant together with its waters at 7.9 mol/L, which is pure water's 55.3 shared among such clusters, each in the continuum.", "cluster": {"centre": "Si2", "centre's_charge": 2.09, "centre's_neighbours": [{"atoms": "Si2–O6", "group": "O(Si), which leaves", "length_ang": 1.59, "bond_order": 0.78, "charge": -1.02, "hydrogen_bonds_accepted": 0}, {"atoms": "Si2–F1", "group": "F", "length_ang": 1.597, "bond_order": 0.64, "charge": -0.58, "hydrogen_bonds_accepted": 0, "angle_from_the_leaving_atom": 109}, {"atoms": "Si2–F3", "group": "F", "length_ang": 1.596, "bond_order": 0.64, "charge": -0.58, "hydrogen_bonds_accepted": 0, "angle_from_the_leaving_atom": 109}, {"atoms": "Si2–O4", "group": "O(Si)", "length_ang": 1.589, "bond_order": 0.78, "charge": -1.02, "hydrogen_bonds_accepted": 0, "angle_from_the_leaving_atom": 115}], "highest_filled_eV": -11.351, "lowest_empty_eV": 0.655, "imaginary_modes_counted_as_real_per_cm": ["36i"]}, "etchant_with_its_waters": {"molecules": "7 H₂O", "highest_filled_eV": -11.264}}, "mechanism": "associative: the centre takes a new group, and the bond breaks afterwards", "lowest_path_found": [{"point": "the reactants' complex", "molecules": "Si₃H₆O₂F₂ + 7 H₂O", "free_energy_at_25_C_kJ_per_mol": {"ωB97M-V": 25.4, "PBE0-D3(BJ)": 29.6, "r²SCAN-D4": 24.8, "LC-ωPBE-D3(BJ)": 28.8, "ωB97M-V in C-PCM": 28.1}, "energy_without_thermal_terms_by_ωB97M-V_kJ_per_mol": -32.7, "centre": "Si2", "centre's_charge": 2.06, "centre's_neighbours": [{"atoms": "Si2–O6", "group": "O(Si), which leaves", "length_ang": 1.596, "bond_order": 0.77, "charge": -1.01, "hydrogen_bonds_accepted": 0}, {"atoms": "Si2–F1", "group": "F", "length_ang": 1.597, "bond_order": 0.64, "charge": -0.57, "hydrogen_bonds_accepted": 0, "angle_from_the_leaving_atom": 112}, {"atoms": "Si2–F3", "group": "F", "length_ang": 1.603, "bond_order": 0.63, "charge": -0.58, "hydrogen_bonds_accepted": 0, "angle_from_the_leaving_atom": 106}, {"atoms": "Si2–O4", "group": "O(Si)", "length_ang": 1.595, "bond_order": 0.77, "charge": -1.01, "hydrogen_bonds_accepted": 0, "angle_from_the_leaving_atom": 117}]}, {"point": "saddle 1", "what": "Between the two ends of its descents, Si2–O10 forms.", "unstable_mode_per_cm": "149i", "that_mode_mostly_changes": ["Si2–O10"], "free_energy_at_25_C_kJ_per_mol": {"ωB97M-V": 37.9, "PBE0-D3(BJ)": 40.5, "r²SCAN-D4": 36.5, "LC-ωPBE-D3(BJ)": 39.3, "ωB97M-V in C-PCM": 44.7}, "energy_without_thermal_terms_by_ωB97M-V_kJ_per_mol": -26.0, "centre": "Si2", "centre's_charge": 2.01, "centre's_neighbours": [{"atoms": "Si2–O6", "group": "O(Si), which leaves", "length_ang": 1.613, "bond_order": 0.74, "charge": -1.02, "hydrogen_bonds_accepted": 0}, {"atoms": "Si2–F1", "group": "F", "length_ang": 1.611, "bond_order": 0.63, "charge": -0.58, "hydrogen_bonds_accepted": 0, "angle_from_the_leaving_atom": 117}, {"atoms": "Si2–F3", "group": "F", "length_ang": 1.639, "bond_order": 0.58, "charge": -0.61, "hydrogen_bonds_accepted": 0, "angle_from_the_leaving_atom": 99}, {"atoms": "Si2–O4", "group": "O(Si)", "length_ang": 1.613, "bond_order": 0.74, "charge": -1.02, "hydrogen_bonds_accepted": 0, "angle_from_the_leaving_atom": 121}, {"atoms": "Si2–O10", "group": "OH₂", "length_ang": 2.258, "bond_order": 0.22, "charge": -0.72, "hydrogen_bonds_accepted": 1, "angle_from_the_leaving_atom": 83}]}, {"point": "intermediate 1", "what": "an adduct", "molecules": "Si₃H₈O₃F₂ + 6 H₂O", "free_energy_at_25_C_kJ_per_mol": {"ωB97M-V": 24.3, "PBE0-D3(BJ)": 22.9, "r²SCAN-D4": 14.7, "LC-ωPBE-D3(BJ)": 20.7, "ωB97M-V in C-PCM": 35.1}, "energy_without_thermal_terms_by_ωB97M-V_kJ_per_mol": -37.2, "centre": "Si2", "centre's_charge": 1.96, "centre's_neighbours": [{"atoms": "Si2–O6", "group": "O(Si), which leaves", "length_ang": 1.651, "bond_order": 0.7, "charge": -1.02, "hydrogen_bonds_accepted": 0}, {"atoms": "Si2–F1", "group": "F", "length_ang": 1.707, "bond_order": 0.48, "charge": -0.61, "hydrogen_bonds_accepted": 1, "angle_from_the_leaving_atom": 91}, {"atoms": "Si2–F3", "group": "F", "length_ang": 1.713, "bond_order": 0.49, "charge": -0.63, "hydrogen_bonds_accepted": 0, "angle_from_the_leaving_atom": 92}, {"atoms": "Si2–O4", "group": "O(Si)", "length_ang": 1.651, "bond_order": 0.7, "charge": -1.02, "hydrogen_bonds_accepted": 0, "angle_from_the_leaving_atom": 120}, {"atoms": "Si2–O13", "group": "OH₂", "length_ang": 1.726, "bond_order": 0.57, "charge": -0.73, "hydrogen_bonds_accepted": 0, "angle_from_the_leaving_atom": 120}]}, {"point": "saddle 2", "what": "Between the two ends of its descents, H21 moves from O9 to O8 and H23 moves from O12 to O9.", "unstable_mode_per_cm": "453i", "that_mode_mostly_changes": ["O9–H23", "O12–H23"], "free_energy_at_25_C_kJ_per_mol": {"ωB97M-V": 23.9, "PBE0-D3(BJ)": 21.7, "r²SCAN-D4": 11.7, "LC-ωPBE-D3(BJ)": 19.8, "ωB97M-V in C-PCM": 36.5}, "energy_without_thermal_terms_by_ωB97M-V_kJ_per_mol": -36.1, "note": "By ωB97M-V, with the thermal terms, it lies under a neighbouring minimum, and so is no barrier from that side.", "centre": "Si2", "centre's_charge": 1.96, "centre's_neighbours": [{"atoms": "Si2–O6", "group": "O(Si), which leaves", "length_ang": 1.651, "bond_order": 0.71, "charge": -1.02, "hydrogen_bonds_accepted": 0}, {"atoms": "Si2–F1", "group": "F", "length_ang": 1.75, "bond_order": 0.45, "charge": -0.61, "hydrogen_bonds_accepted": 1, "angle_from_the_leaving_atom": 90}, {"atoms": "Si2–F3", "group": "F", "length_ang": 1.68, "bond_order": 0.52, "charge": -0.64, "hydrogen_bonds_accepted": 0, "angle_from_the_leaving_atom": 92}, {"atoms": "Si2–O4", "group": "O(Si)", "length_ang": 1.667, "bond_order": 0.67, "charge": -1.0, "hydrogen_bonds_accepted": 1, "angle_from_the_leaving_atom": 120}, {"atoms": "Si2–O12", "group": "OH₂", "length_ang": 1.708, "bond_order": 0.6, "charge": -0.77, "hydrogen_bonds_accepted": 0, "angle_from_the_leaving_atom": 121}], "other_changing_bonds": [{"atoms": "O8–H21", "length_ang": 1.565, "bond_order": 0.18}, {"atoms": "O9–H21", "length_ang": 1.023, "bond_order": 0.66}, {"atoms": "O9–H23", "length_ang": 1.248, "bond_order": 0.38}, {"atoms": "O12–H23", "length_ang": 1.167, "bond_order": 0.45}]}, {"point": "intermediate 2", "what": "an adduct", "molecules": "Si₃H₇O₃F₂⁻ + H₃O⁺ + 5 H₂O", "free_energy_at_25_C_kJ_per_mol": {"ωB97M-V": 22.4, "PBE0-D3(BJ)": 21.1, "r²SCAN-D4": 12.0, "LC-ωPBE-D3(BJ)": 19.4, "ωB97M-V in C-PCM": 36.7}, "energy_without_thermal_terms_by_ωB97M-V_kJ_per_mol": -48.6, "centre": "Si2", "centre's_charge": 1.94, "centre's_neighbours": [{"atoms": "Si2–O6", "group": "O(Si), which leaves", "length_ang": 1.66, "bond_order": 0.69, "charge": -1.02, "hydrogen_bonds_accepted": 0}, {"atoms": "Si2–F1", "group": "F", "length_ang": 1.786, "bond_order": 0.42, "charge": -0.61, "hydrogen_bonds_accepted": 1, "angle_from_the_leaving_atom": 89}, {"atoms": "Si2–F3", "group": "F", "length_ang": 1.689, "bond_order": 0.51, "charge": -0.65, "hydrogen_bonds_accepted": 0, "angle_from_the_leaving_atom": 92}, {"atoms": "Si2–O4", "group": "O(Si)", "length_ang": 1.68, "bond_order": 0.65, "charge": -1.0, "hydrogen_bonds_accepted": 1, "angle_from_the_leaving_atom": 119}, {"atoms": "Si2–O12", "group": "OH", "length_ang": 1.665, "bond_order": 0.71, "charge": -0.88, "hydrogen_bonds_accepted": 1, "angle_from_the_leaving_atom": 121}]}, {"point": "saddle 3", "what": "Between the two ends of its descents, Si2–O6 breaks and H30 moves from O8 to O6.", "unstable_mode_per_cm": "154i", "that_mode_mostly_changes": ["Si2–O6"], "free_energy_at_25_C_kJ_per_mol": {"ωB97M-V": 43.3, "PBE0-D3(BJ)": 45.1, "r²SCAN-D4": 39.1, "LC-ωPBE-D3(BJ)": 45.3, "ωB97M-V in C-PCM": 48.3}, "energy_without_thermal_terms_by_ωB97M-V_kJ_per_mol": -22.2, "centre": "Si2", "centre's_charge": 2.0, "centre's_neighbours": [{"atoms": "Si2–O6", "group": "OH(Si), which leaves", "length_ang": 2.236, "bond_order": 0.22, "charge": -0.88, "hydrogen_bonds_accepted": 0}, {"atoms": "Si2–F1", "group": "F", "length_ang": 1.637, "bond_order": 0.58, "charge": -0.61, "hydrogen_bonds_accepted": 0, "angle_from_the_leaving_atom": 175}, {"atoms": "Si2–F3", "group": "F", "length_ang": 1.614, "bond_order": 0.62, "charge": -0.57, "hydrogen_bonds_accepted": 0, "angle_from_the_leaving_atom": 79}, {"atoms": "Si2–O4", "group": "O(Si)", "length_ang": 1.627, "bond_order": 0.72, "charge": -1.01, "hydrogen_bonds_accepted": 1, "angle_from_the_leaving_atom": 83}, {"atoms": "Si2–O11", "group": "OH", "length_ang": 1.619, "bond_order": 0.79, "charge": -0.89, "hydrogen_bonds_accepted": 1, "angle_from_the_leaving_atom": 86}], "other_changing_bonds": [{"atoms": "O6–H30", "length_ang": 1.028, "bond_order": 0.65}, {"atoms": "O8–H30", "length_ang": 1.53, "bond_order": 0.19}]}, {"point": "the products' complex", "molecules": "Si₂H₄O₂F₂ + SiH₄O + 6 H₂O", "free_energy_at_25_C_kJ_per_mol": {"ωB97M-V": 29.7, "PBE0-D3(BJ)": 24.3, "r²SCAN-D4": 20.9, "LC-ωPBE-D3(BJ)": 29.8, "ωB97M-V in C-PCM": 33.7}, "energy_without_thermal_terms_by_ωB97M-V_kJ_per_mol": -29.4, "centre": "Si2", "centre's_charge": 2.06, "centre's_neighbours": [{"atoms": "Si2–O6", "group": "OH(Si), which leaves", "length_ang": 3.705, "bond_order": 0, "charge": -0.91, "hydrogen_bonds_accepted": 1}, {"atoms": "Si2–F1", "group": "F", "length_ang": 1.601, "bond_order": 0.64, "charge": -0.58, "hydrogen_bonds_accepted": 0}, {"atoms": "Si2–F3", "group": "F", "length_ang": 1.607, "bond_order": 0.62, "charge": -0.57, "hydrogen_bonds_accepted": 1}, {"atoms": "Si2–O4", "group": "O(Si)", "length_ang": 1.588, "bond_order": 0.77, "charge": -1.02, "hydrogen_bonds_accepted": 0}, {"atoms": "Si2–O11", "group": "OH", "length_ang": 1.595, "bond_order": 0.84, "charge": -0.93, "hydrogen_bonds_accepted": 1}]}], "barrier": {"at_25_C_kJ_per_mol": {"ωB97M-V": 43.3, "PBE0-D3(BJ)": 45.1, "r²SCAN-D4": 39.1, "LC-ωPBE-D3(BJ)": 45.3, "ωB97M-V in C-PCM": 48.3}, "range_over_the_methods_kJ_per_mol": 9.2, "that_range_as_percent_of_ωB97M-V's_barrier": 21, "by_ωB97M-V_it_runs": "from the separate reactants to saddle 3", "its_parts_by_ωB97M-V_kJ_per_mol": {"energy_in_a_vacuum": -24.5, "the_continuum": 2.2, "zero_point_energy": 8.6, "thermal_enthalpy": -3.9, "minus_T_times_entropy": 60.9}, "the_same_rise_by_the_structures'_B3LYP-D4_kJ_per_mol": 45.6}, "rates": [{"celsius": 25, "barrier_by_ωB97M-V_kJ_per_mol": 43.3, "log10_of_the_rate_per_second_in_pure_water": {"ωB97M-V": 5.2, "PBE0-D3(BJ)": 4.9, "r²SCAN-D4": 5.9, "LC-ωPBE-D3(BJ)": 4.9, "ωB97M-V in C-PCM": 4.3}}, {"celsius": 80, "barrier_by_ωB97M-V_kJ_per_mol": 54.3, "log10_of_the_rate_per_second_in_pure_water": {"ωB97M-V": 4.8, "PBE0-D3(BJ)": 4.6, "r²SCAN-D4": 5.5, "LC-ωPBE-D3(BJ)": 4.5, "ωB97M-V in C-PCM": 4.1}}, {"celsius": 160, "barrier_by_ωB97M-V_kJ_per_mol": 70.2, "log10_of_the_rate_per_second_in_pure_water": {"ωB97M-V": 4.5, "PBE0-D3(BJ)": 4.3, "r²SCAN-D4": 5.0, "LC-ωPBE-D3(BJ)": 4.3, "ωB97M-V in C-PCM": 3.9}}], "another_path": {"mechanism": "associative: the centre takes a new group, and the bond breaks afterwards", "points": ["the reactants' complex", "saddle 1", "intermediate 1", "saddle 2", "intermediate 2", {"point": "saddle 4", "what": "Between the two ends of its descents, H30 moves from O13 to O6.", "unstable_mode_per_cm": "301i", "that_mode_mostly_changes": ["O13–H30", "O6–H30"], "free_energy_at_25_C_kJ_per_mol": {"ωB97M-V": 38.0, "PBE0-D3(BJ)": 35.5, "r²SCAN-D4": 28.6, "LC-ωPBE-D3(BJ)": 35.4, "ωB97M-V in C-PCM": 43.9}, "energy_without_thermal_terms_by_ωB97M-V_kJ_per_mol": -25.3, "note": "By ωB97M-V, with the thermal terms, it lies under a neighbouring minimum, and so is no barrier from that side.", "centre": "Si2", "centre's_charge": 1.96, "centre's_neighbours": [{"atoms": "Si2–O6", "group": "OH(Si), which leaves", "length_ang": 1.863, "bond_order": 0.42, "charge": -0.89, "hydrogen_bonds_accepted": 0}, {"atoms": "Si2–F1", "group": "F", "length_ang": 1.688, "bond_order": 0.53, "charge": -0.63, "hydrogen_bonds_accepted": 0, "angle_from_the_leaving_atom": 176}, {"atoms": "Si2–F3", "group": "F", "length_ang": 1.645, "bond_order": 0.58, "charge": -0.58, "hydrogen_bonds_accepted": 1, "angle_from_the_leaving_atom": 87}, {"atoms": "Si2–O4", "group": "O(Si)", "length_ang": 1.651, "bond_order": 0.68, "charge": -1.01, "hydrogen_bonds_accepted": 0, "angle_from_the_leaving_atom": 86}, {"atoms": "Si2–O11", "group": "OH", "length_ang": 1.647, "bond_order": 0.74, "charge": -0.9, "hydrogen_bonds_accepted": 1, "angle_from_the_leaving_atom": 91}], "other_changing_bonds": [{"atoms": "O6–H30", "length_ang": 1.149, "bond_order": 0.47}, {"atoms": "O13–H30", "length_ang": 1.277, "bond_order": 0.36}]}, {"point": "intermediate 3", "what": "an adduct", "molecules": "Si₃H₈O₃F₂ + 6 H₂O", "free_energy_at_25_C_kJ_per_mol": {"ωB97M-V": 38.6, "PBE0-D3(BJ)": 38.0, "r²SCAN-D4": 32.3, "LC-ωPBE-D3(BJ)": 37.5, "ωB97M-V in C-PCM": 43.0}, "energy_without_thermal_terms_by_ωB97M-V_kJ_per_mol": -27.2, "centre": "Si2", "centre's_charge": 1.97, "centre's_neighbours": [{"atoms": "Si2–O6", "group": "OH(Si), which leaves", "length_ang": 1.901, "bond_order": 0.39, "charge": -0.86, "hydrogen_bonds_accepted": 0}, {"atoms": "Si2–F1", "group": "F", "length_ang": 1.679, "bond_order": 0.54, "charge": -0.63, "hydrogen_bonds_accepted": 0, "angle_from_the_leaving_atom": 176}, {"atoms": "Si2–F3", "group": "F", "length_ang": 1.64, "bond_order": 0.58, "charge": -0.58, "hydrogen_bonds_accepted": 1, "angle_from_the_leaving_atom": 86}, {"atoms": "Si2–O4", "group": "O(Si)", "length_ang": 1.646, "bond_order": 0.68, "charge": -1.01, "hydrogen_bonds_accepted": 0, "angle_from_the_leaving_atom": 85}, {"atoms": "Si2–O11", "group": "OH", "length_ang": 1.641, "bond_order": 0.75, "charge": -0.9, "hydrogen_bonds_accepted": 1, "angle_from_the_leaving_atom": 91}]}, {"point": "saddle 5", "what": "Between the two ends of its descents, Si2–O6 breaks.", "unstable_mode_per_cm": "88i", "that_mode_mostly_changes": ["Si2–O6"], "free_energy_at_25_C_kJ_per_mol": {"ωB97M-V": 44.1, "PBE0-D3(BJ)": 46.7, "r²SCAN-D4": 39.5, "LC-ωPBE-D3(BJ)": 46.2, "ωB97M-V in C-PCM": 46.3}, "energy_without_thermal_terms_by_ωB97M-V_kJ_per_mol": -23.3, "centre": "Si2", "centre's_charge": 1.99, "centre's_neighbours": [{"atoms": "Si2–O6", "group": "OH(Si), which leaves", "length_ang": 2.161, "bond_order": 0.25, "charge": -0.87, "hydrogen_bonds_accepted": 0}, {"atoms": "Si2–F1", "group": "F", "length_ang": 1.645, "bond_order": 0.57, "charge": -0.61, "hydrogen_bonds_accepted": 0, "angle_from_the_leaving_atom": 177}, {"atoms": "Si2–F3", "group": "F", "length_ang": 1.618, "bond_order": 0.61, "charge": -0.58, "hydrogen_bonds_accepted": 0, "angle_from_the_leaving_atom": 81}, {"atoms": "Si2–O4", "group": "O(Si)", "length_ang": 1.63, "bond_order": 0.71, "charge": -1.02, "hydrogen_bonds_accepted": 1, "angle_from_the_leaving_atom": 84}, {"atoms": "Si2–O11", "group": "OH", "length_ang": 1.621, "bond_order": 0.78, "charge": -0.89, "hydrogen_bonds_accepted": 1, "angle_from_the_leaving_atom": 86}]}, "the products' complex"], "barrier_at_25_C_kJ_per_mol": {"ωB97M-V": 44.1, "PBE0-D3(BJ)": 46.7, "r²SCAN-D4": 39.5, "LC-ωPBE-D3(BJ)": 46.2, "ωB97M-V in C-PCM": 46.3}}, "net_reaction": {"about": "That bond's reaction with the neutral reagent, between separate molecules in the continuum with no explicit water, each at 1 mol/L but for water, which is pure. Against eight measured equilibria, ωB97M-V's net reactions are 28 kJ/mol (109%) too favourable for the four in which HF replaces a borate's OH, and 6 (47%) off on average for the rest.", "smiles": "F[Si](F)(O[SiH3])O[SiH3] + O >> O[SiH3] + O[Si](F)(F)O[SiH3]", "free_energy_at_25_C_kJ_per_mol": {"ωB97M-V": 6.5, "PBE0-D3(BJ)": 7.6, "r²SCAN-D4": 5.5, "LC-ωPBE-D3(BJ)": 9.4, "CCSD(T)": 9.1, "ωB97M-V in C-PCM": 7.0}, "energy_without_thermal_terms_by_ωB97M-V_kJ_per_mol": 17.1}, "other_saddles_or_held_points": {"about": "These are the structures' own B3LYP-D4 energies, with no thermal terms, above the reactants' complex. None is on the paths above.", "list": [{"between": ["the reactants' complex", "intermediate 2"], "is_a_saddle": true, "energy_kJ_per_mol": 31.9, "changing_bonds_ang": ["Si–O 1.87", "O–H 1.24", "O–H 1.18"]}]}, "starts_in_the_search": 9589, "series": ["Si–OSiH₃, with F or OSiH₃ on the centre, in which what changes is the number of OSiH₃ groups on the centre", "Si(OSiH₃)–OSiH₃, with OH or F on the centre, in which what changes is the number of F groups on the centre", "Si(OSiH₃)F₂–OSiH₃ with each etchant"], "structures_ang": {"the separate cluster": ["F 0.261 2.665 0.626", "Si -0.542 1.388 0.104", "F -1.991 1.951 -0.260", "O 0.155 0.840 -1.214", "Si 0.895 -0.224 -2.245", "O -0.681 0.331 1.283", "Si -0.407 -1.057 2.145", "H 0.279 -0.064 -3.579", "H 0.693 -1.600 -1.737", "H 2.336 0.105 -2.293", "H 0.588 -1.880 1.422", "H 0.105 -0.674 3.479", "H -1.691 -1.781 2.269"], "the reactants' complex": ["F -0.727 2.770 -0.075", "Si 0.564 2.947 0.848", "F 0.542 4.515 1.180", "O 1.911 2.680 0.037", "Si 2.984 1.629 -0.668", "O 0.402 2.190 2.243", "Si 0.707 0.854 3.178", "O -2.240 -0.269 0.754", "O -1.532 -2.844 1.534", "O 0.342 0.151 0.068", "O -0.485 0.008 -2.566", "O -3.089 0.225 -1.816", "O 0.417 -2.607 -2.421", "O 0.970 -2.529 0.314", "H 2.410 1.077 -1.913", "H 3.349 0.553 0.276", "H 4.183 2.436 -0.991", "H 1.936 0.181 2.707", "H 0.891 1.339 4.564", "H -0.449 -0.063 3.115", "H -1.290 -0.025 0.583", "H -2.542 0.320 1.462", "H -1.894 -1.959 1.291", "H -2.117 -3.483 1.099", "H 0.682 -0.764 0.215", "H 0.131 0.174 -0.893", "H -0.249 0.645 -3.257", "H -1.462 0.103 -2.418", "H -2.908 0.039 -0.862", "H -3.665 -0.496 -2.112", "H 0.122 -1.678 -2.569", "H 1.189 -2.721 -2.996", "H 0.812 -2.655 -0.651", "H 0.107 -2.742 0.738"], "saddle 1": ["F 2.641 1.691 -0.227", "Si 1.457 2.267 0.701", "F 2.240 3.649 1.106", "O 0.186 2.910 -0.057", "Si -1.424 2.881 -0.415", "O 1.301 1.624 2.172", "Si 0.434 0.693 3.224", "O -1.856 -1.033 0.418", "O -2.309 -0.964 -2.315", "O 0.525 0.319 0.039", "O 0.253 -0.118 -2.614", "O -0.418 -3.246 1.301", "O 1.953 -2.283 -2.274", "O 1.897 -1.924 0.479", "H -2.173 2.216 0.676", "H -1.639 2.158 -1.688", "H -1.873 4.284 -0.555", "H 0.769 1.147 4.592", "H -1.015 0.865 2.974", "H 0.808 -0.730 3.063", "H -1.062 -0.448 0.378", "H -2.475 -0.591 1.019", "H -2.976 -0.296 -2.536", "H -2.285 -0.986 -1.329", "H 1.089 -0.478 0.267", "H 0.457 0.268 -0.951", "H 0.354 0.583 -3.276", "H -0.704 -0.384 -2.630", "H -0.474 -3.328 2.265", "H -1.024 -2.502 1.073", "H 1.393 -1.505 -2.503", "H 2.808 -2.114 -2.698", "H 1.993 -2.150 -0.476", "H 1.146 -2.476 0.800"], "intermediate 1": ["F 1.294 -1.438 1.172", "Si 0.748 -1.363 -0.444", "F 0.011 -1.312 -1.989", "O 1.502 0.087 -0.669", "Si 1.550 1.220 -1.864", "O 1.528 -2.775 -0.796", "Si 1.687 -3.717 -2.141", "O -1.780 1.997 1.683", "O 0.758 2.851 1.522", "O 2.034 0.725 2.667", "O -2.940 -0.846 -1.079", "O -2.707 1.819 -0.900", "O -0.851 -1.388 0.207", "O -1.470 -0.557 2.502", "H 0.209 1.815 -2.087", "H 2.043 0.637 -3.136", "H 2.485 2.280 -1.424", "H 2.262 -2.945 -3.269", "H 0.383 -4.292 -2.550", "H 2.613 -4.819 -1.785", "H -0.858 2.378 1.652", "H -2.293 2.593 2.250", "H 1.276 2.119 1.945", "H 0.951 3.639 2.052", "H 3.002 0.782 2.648", "H 1.815 -0.052 2.112", "H -2.918 -1.125 -2.008", "H -2.905 0.152 -1.093", "H -1.972 2.104 -1.464", "H -2.372 1.926 0.025", "H -1.694 -1.206 -0.384", "H -1.047 -1.106 1.191", "H -0.750 -0.597 3.151", "H -1.597 0.410 2.302"], "saddle 2": ["F -0.864 -0.730 -1.375", "Si -1.409 -0.150 0.184", "F -1.847 0.339 1.731", "O -0.931 1.395 -0.220", "Si -0.334 2.054 -1.620", "O -2.942 -0.665 -0.149", "Si -3.701 -1.355 -1.441", "O 1.941 1.208 2.686", "O 0.598 -0.951 3.132", "O 3.045 0.393 0.299", "O -0.136 2.903 2.033", "O -0.270 -1.204 0.896", "O 1.107 -1.803 -2.933", "O 1.869 -2.054 -0.351", "H -1.263 1.839 -2.752", "H -0.198 3.506 -1.360", "H 1.000 1.494 -1.945", "H -5.126 -1.511 -1.066", "H -3.607 -0.491 -2.642", "H -3.133 -2.690 -1.747", "H 1.134 -0.083 3.050", "H 1.245 1.873 2.462", "H 0.088 -1.090 2.001", "H -0.095 -0.794 3.793", "H 2.783 0.969 -0.436", "H 2.673 -0.489 0.069", "H -0.512 2.407 1.273", "H 0.135 3.758 1.665", "H 2.352 0.964 1.820", "H 0.484 -1.598 0.354", "H 0.337 -1.330 -2.558", "H 1.606 -1.129 -3.419", "H 2.244 -2.912 -0.102", "H 1.729 -2.074 -1.333"], "intermediate 2": ["F -0.908 -0.701 -1.412", "Si -1.440 -0.176 0.210", "F -1.931 0.343 1.741", "O -0.897 1.367 -0.168", "Si -0.310 2.006 -1.581", "O -2.995 -0.596 -0.194", "Si -3.721 -1.208 -1.539", "O 1.905 1.129 2.549", "O 0.662 -0.957 3.319", "O 2.963 0.335 0.353", "O 0.000 2.775 2.024", "O -0.407 -1.280 0.907", "O 1.022 -1.810 -2.940", "O 1.891 -2.065 -0.380", "H -1.280 1.860 -2.690", "H -0.098 3.448 -1.309", "H 0.989 1.401 -1.957", "H -5.165 -1.334 -1.223", "H -3.568 -0.302 -2.704", "H -3.192 -2.550 -1.886", "H 1.411 0.302 2.928", "H 1.182 1.828 2.342", "H 0.167 -1.124 2.468", "H -0.015 -0.778 3.990", "H 2.778 0.929 -0.391", "H 2.598 -0.546 0.080", "H -0.432 2.326 1.257", "H 0.300 3.634 1.689", "H 2.321 0.834 1.655", "H 0.316 -1.657 0.357", "H 0.269 -1.341 -2.522", "H 1.493 -1.130 -3.447", "H 2.364 -2.885 -0.170", "H 1.727 -2.076 -1.357"], "saddle 3": ["F 0.693 -1.969 2.553", "Si -0.234 -1.563 1.267", "F -1.440 -2.584 1.591", "O 0.784 -2.022 0.083", "Si 0.734 -2.783 -1.395", "O -1.610 -1.145 -0.445", "Si -3.204 -1.623 -0.573", "O -0.870 0.854 -1.853", "O 1.839 1.524 2.120", "O 0.532 3.778 1.205", "O -0.417 -0.001 1.652", "O 3.024 -0.051 0.143", "O 1.844 1.085 -2.064", "O -1.500 2.145 0.464", "H 0.513 -1.805 -2.479", "H -0.331 -3.810 -1.398", "H 2.057 -3.424 -1.568", "H -3.773 -0.964 -1.773", "H -3.265 -3.093 -0.724", "H -3.959 -1.209 0.632", "H 0.117 0.910 -1.936", "H -1.106 1.501 -1.149", "H 2.462 -0.842 0.227", "H 2.175 1.512 3.029", "H 1.107 3.052 1.548", "H 1.005 4.137 0.440", "H -0.934 0.673 1.136", "H 1.033 0.956 2.124", "H 2.728 0.533 0.878", "H -1.291 -0.380 -1.052", "H 2.303 0.673 -1.289", "H 2.187 0.613 -2.838", "H -2.370 2.490 0.714", "H -0.832 2.830 0.732"], "the products' complex": ["F 2.033 -3.110 0.807", "Si 1.055 -1.851 0.658", "F 0.538 -1.980 -0.857", "O -0.191 -2.019 1.629", "Si -1.129 -2.294 2.958", "O -1.887 0.138 -0.397", "Si -2.688 -1.133 -1.084", "O 3.047 0.907 -1.335", "O 1.458 2.954 -0.489", "O 1.138 -0.192 -3.091", "O 1.919 -0.524 0.850", "O -1.615 1.073 2.132", "O -0.544 1.741 -1.989", "O 1.031 1.613 1.882", "H -0.666 -1.433 4.068", "H -0.992 -3.720 3.335", "H -2.532 -1.993 2.611", "H -4.119 -0.791 -1.302", "H -2.083 -1.480 -2.394", "H -2.617 -2.291 -0.166", "H 2.491 0.551 -2.062", "H 2.806 0.343 -0.572", "H -1.792 0.719 1.225", "H 1.812 3.844 -0.633", "H 1.217 -0.432 -4.027", "H 0.902 -1.014 -2.628", "H 1.538 0.329 1.300", "H 2.142 2.321 -0.834", "H -2.191 1.848 2.219", "H -1.379 0.772 -0.993", "H 0.024 1.107 -2.481", "H 0.093 2.277 -1.463", "H 1.129 2.230 1.119", "H 0.053 1.489 2.004"], "saddle 4": ["F 1.080 -2.835 1.079", "Si -0.065 -1.684 0.617", "F 0.048 -2.211 -0.937", "O -1.243 -2.311 1.588", "Si -1.395 -3.498 2.724", "O -1.366 -0.500 0.003", "Si -2.930 -0.378 0.600", "O 2.927 0.213 -0.762", "O 0.256 3.162 -0.892", "O 1.267 -0.602 -2.892", "O 0.905 -0.439 1.088", "O 2.919 2.912 -1.067", "O -0.756 0.899 -1.883", "O 0.023 2.051 1.599", "H -0.443 -3.281 3.840", "H -1.160 -4.832 2.123", "H -2.783 -3.423 3.235", "H -3.525 0.746 -0.162", "H -3.709 -1.607 0.344", "H -2.921 -0.041 2.039", "H 2.468 -0.067 -1.582", "H 2.290 -0.017 -0.051", "H 3.387 3.315 -0.320", "H -0.060 4.027 -1.194", "H 1.461 -0.755 -3.830", "H 0.947 -1.451 -2.538", "H 0.498 0.459 1.214", "H 1.250 3.171 -0.982", "H 2.976 1.931 -0.913", "H -1.073 0.172 -0.882", "H -0.019 0.436 -2.359", "H -0.384 1.767 -1.558", "H 0.000 2.546 0.746", "H -0.871 2.125 1.966"], "intermediate 3": ["F 1.106 -2.838 1.090", "Si -0.039 -1.698 0.631", "F 0.050 -2.213 -0.923", "O -1.225 -2.308 1.595", "Si -1.404 -3.489 2.737", "O -1.382 -0.503 0.013", "Si -2.960 -0.417 0.601", "O 2.926 0.215 -0.785", "O 0.287 3.209 -0.871", "O 1.267 -0.611 -2.902", "O 0.909 -0.434 1.080", "O 2.949 2.917 -1.076", "O -0.773 0.943 -1.909", "O 0.013 2.038 1.584", "H -0.462 -3.272 3.861", "H -1.172 -4.826 2.142", "H -2.797 -3.396 3.229", "H -3.570 0.693 -0.167", "H -3.696 -1.669 0.336", "H -2.956 -0.084 2.040", "H 2.460 -0.068 -1.600", "H 2.294 -0.010 -0.068", "H 3.433 3.304 -0.330", "H -0.013 4.091 -1.136", "H 1.483 -0.787 -3.831", "H 0.933 -1.450 -2.540", "H 0.496 0.462 1.208", "H 1.279 3.202 -0.968", "H 2.993 1.933 -0.933", "H -1.116 0.135 -0.808", "H -0.040 0.478 -2.379", "H -0.392 1.799 -1.584", "H 0.013 2.548 0.738", "H -0.891 2.103 1.925"], "saddle 5": ["F 0.135 -2.625 2.214", "Si -0.440 -1.895 0.856", "F -1.775 -2.803 0.736", "O 0.778 -2.316 -0.143", "Si 0.959 -3.051 -1.619", "O -1.297 -1.016 -0.922", "Si -2.882 -1.104 -1.446", "O 0.270 0.753 -1.913", "O 2.215 2.214 1.132", "O 0.116 3.069 -0.383", "O -0.567 -0.412 1.499", "O 2.601 0.086 -0.604", "O 1.148 0.851 3.208", "O -1.968 1.635 0.606", "H 1.124 -2.033 -2.679", "H -0.221 -3.898 -1.907", "H 2.177 -3.887 -1.539", "H -3.066 -0.058 -2.477", "H -3.126 -2.442 -2.030", "H -3.805 -0.878 -0.313", "H 1.151 0.489 -1.543", "H 0.114 1.635 -1.506", "H 2.279 -0.698 -0.130", "H 2.959 2.772 1.403", "H 0.911 2.896 0.182", "H 0.139 4.009 -0.616", "H -1.101 0.324 1.079", "H 1.864 1.796 1.963", "H 2.549 0.821 0.052", "H -0.698 -0.282 -1.321", "H 0.619 1.366 3.836", "H 0.492 0.346 2.670", "H -2.375 2.067 1.373", "H -1.283 2.270 0.282"]}, "run_times": ["search by a learned potential (OrbMol-v2) plus a model of solvation (34 atoms): 951 s on 32 vCPUs (AMD EPYC).", "convergence of saddles, with the descents to their ends, by B3LYP-D4 in C-PCM water, in PySCF, 6 runs (34 atoms): 684 to 1,038 s each on 16 vCPUs (AMD EPYC, Intel Xeon).", "relaxation of the lowest candidates by B3LYP-D4 in C-PCM water, in PySCF, 6 runs (34 atoms): 71 to 779 s each on 16 vCPUs (AMD EPYC, Intel Xeon).", "vibrations by B3LYP-D4 in C-PCM water, in PySCF, 10 runs (34 atoms): 1,081 to 1,625 s each on 32 vCPUs (AMD EPYC, Intel Xeon).", "search by a learned potential (OrbMol-v2) plus a model of solvation, 2 runs (13 to 21 atoms): 125 to 900 s each on 16 vCPUs (AMD EPYC).", "relaxation of the lowest candidates by B3LYP-D4 in C-PCM water, in PySCF, 5 runs (3 to 21 atoms): 17 to 294 s each on 4 vCPUs (AMD EPYC).", "vibrations by B3LYP-D4 in C-PCM water, in PySCF, 2 runs (13 to 21 atoms): 110 to 243 s each on 16 vCPUs (AMD EPYC, Intel Xeon).", "search by a learned potential (OrbMol-v2) plus a model of solvation, 3 runs (3 to 10 atoms): 10 to 237 s each on 4 vCPUs (AMD EPYC, Intel Xeon).", "vibrations by B3LYP-D4 in C-PCM water, in PySCF, 3 runs (3 to 10 atoms): 7 to 150 s each on 4 vCPUs (AMD EPYC, Intel Xeon).", "def2-TZVPD single points in PySCF, in four functionals in SMD water, and in ωB97M-V also in C-PCM and a vacuum, 10 runs (34 atoms): 772 to 1,301 s each on 8 vCPUs (AMD EPYC, Intel Xeon).", "def2-TZVPD single points in PySCF, in four functionals in SMD water, and in ωB97M-V also in C-PCM and a vacuum, 5 runs (3 to 21 atoms): 18 to 243 s each on 4 vCPUs (AMD EPYC, Intel Xeon)."]}